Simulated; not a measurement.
{"formula": "Sc2CoRh5B2", "space_group": "P4/mbm", "property": "magnetic ground state among collinear orders", "method": {"name": "r²SCAN", "program": "dft", "known_error": "On metals of V to Ni other than oxides and halides in our tests, it told rightly whether a magnet has a net moment or is an antiferromagnet in 82 of 96, made strong magnets' net moments 14% too large on average, and gave moments to 13 of 22 that have no magnetic order. Its competing phases and elements may have used any of our builds. Put on one zero, their energies agreed within 0.13 meV per atom in nine of ten, but about one magnetic run in fifty ended in another state."}, "notes": ["The moments are spins alone, and a site's is that within a sphere whose radius is about 0.4 of its atom's shortest bond.", "A label such as Rh1 counts that element's sites, in the structure's order.", "Plain r²SCAN's moments in the antiferromagnetic metals that we tested were about right where the measured ones are large, but 1 to 2 μB too high where those are about 2 μB or less. Plain r²SCAN also gives moments, small or large, to many metals that have no magnetic order."], "caution": "Some of these results are doubtful; see the notes after them.", "structure": {"cell": {"a": 9.225, "c": 3.064}, "sites": [["Sc", "4g", 0.1748, 0.6748, 0], ["Co", "2a", 0, 0, 0], ["Rh", "2c", 0, 0.5, 0.5], ["Rh", "8j", 0.0714, 0.2163, 0.5], ["B", "4g", 0.374, 0.874, 0]], "relaxed_in": "r²SCAN", "starting_structure": "a calculated one from the Alexandria database"}, "values": {"magnetic_order": "antiferromagnetic", "kind_of_order_is_decided_in_this_method": true, "net_moment_μB_per_formula_unit": 0.0, "site_moments_μB": {"Co": [2.29, -2.29], "Rh1": [0.07, -0.07, 0.0], "Rh2": [0.17, -0.17, 0.0]}, "list_of_orders_from_another_structure_or_filling": [{"order": "spins opposed in all of the Co–Co pairs at 3.02 Å and half at 6.57 Å", "energy_meV_per_magnetic_atom": -91}, {"order": "spins opposed in all of the Co–Co pairs at 3.02 Å and none at 6.57 Å", "energy_meV_per_magnetic_atom": -85}, {"order": "the ground state's order (spins opposed in half of the Co–Co pairs at 3.02 Å and none at 6.57 Å)", "energy_meV_per_magnetic_atom": -79}, {"order": "spins opposed in all of the Co–Co pairs at 3.02 Å and all at 6.57 Å", "energy_meV_per_magnetic_atom": -74}, {"order": "parallel spins", "energy_meV_per_magnetic_atom": 0}]}, "ground_state": {"method": "r²SCAN", "program": "dft", "energy_above_hull_meV_per_atom": 0}, "notes_on_the_results": {"notes": ["By their coarse meshes of k-points, the list's energies can be several meV off.", "Spins are opposed in half of the Co–Co pairs at 3.06 Å. The spins form (001) layers 3.1 Å apart, two up and two down.", "This is the lowest state found from eight collinear starts. The list's distances and energies, per Co, are from rougher runs with fewer k-points, on the structure to which parallel spins first relaxed. With the two compared states relaxed and with the full k-points, this state lies 10.3 meV per Co below parallel spins. The order that is lowest in the list ends 9.8 meV per Co above this one. The list leaves out further states, from +32 up.", "Parallel spins gain 95 meV per Co in another structure, to which an opposed order led, and the comparison allows for that.", "The list is from before parallel spins gained 95 meV per Co, so its differences hold much of that gain, and aren't couplings of the spins."]}}